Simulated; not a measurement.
{"formula": "Y2Co2O7", "space_group": "R-3", "property": "Bader charges", "method": {"name": "r²SCAN+U (U = 2.3 eV on Co), with Bader's analysis of the density", "program": "our DFT code", "known_error": "In our tests on over 100 crystals, our DFT code's and VASP's mean charges of an element differed by 0.01 e in the median, and by about 0.3 e at most, in perchlorates, where our DFT code's match a calculation with all the electrons."}, "notes": ["Sites are numbered by element in the order of the structure's list, and are given only where an element's atoms differ by 0.05 e or more.", "A Bader charge is not an oxidation state: in a salt it's usually smaller, and in an alloy it also counts how the atoms share the space.", "Our own script averages the atoms' charges, and gives any maximum of the density on a bond between two like atoms of a non-metal or metalloid to those atoms.", "The remaining notes are on the crystal's structure and ground state.", "In our tests on oxides, the gap in r²SCAN with a U missed measured ones by 0.5 eV on average, and was about as often too wide as too narrow.", "r²SCAN+U can choose the wrong magnetic order, or give one to a crystal that really has none.", "With a U, an order of the d orbitals can distort a crystal far more than it really does."], "structure": {"cell": {"a": 6.96, "c": 16.989}, "sites": [["Y", "3a", 0, 0, 0], ["Y", "9d", 0.5, 0, 0.5], ["Co", "3b", 0, 0, 0.5], ["Co", "9e", 0.5, 0, 0], ["O", "6c", 0, 0, 0.1253], ["O", "18f", 0.0629, 0.5285, 0.359], ["O", "18f", 0.0632, 0.5331, 0.1092]], "relaxed_in": "r²SCAN+U (U = 2.3 eV on Co)", "starting_structure": "a calculated one from the Materials Project"}, "values": {"mean_charges_e": {"Y": 2.24, "Co": 1.71, "O": -1.13}, "charges_of_unlike_sites_e": {"O1": -1.43, "O2": -1.08, "O3": -1.08}, "mean_basin_volumes_Å3": {"Y": 11.6, "Co": 7.0, "O": 11.7}}, "ground_state": {"method": "r²SCAN+U", "program": "our DFT code", "energy_above_hull_meV_per_atom": 56, "magnetic_order": "ferrimagnetic"}, "notes_on_the_results": {"notes": ["The remaining notes are on the crystal's structure and ground state.", "The crystal's structure is within 0.1 Å of space group Fd-3m.", "The crystal's relaxation began in space group Fd-3m with 22 atoms in the primitive cell, and didn't keep that symmetry.", "Its opposed Co moments are equal, as in an antiferromagnet, and it counts as ferrimagnetic only because no symmetry relates their sites."]}, "run_times": {"this_property": ["Our DFT code, r²SCAN+U single point with Bader charges (22 atoms, 180 k-points, spin-polarised): 79 s on 16 vCPUs (AMD EPYC)."]}}